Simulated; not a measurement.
{"formula": "BaGaTeO6", "space_group": "P-31c", "property": "magnetic moments under pressure", "method": {"name": "r²SCAN, from cells of slightly less and more volume with the shape and atoms relaxed, at 0 K", "program": "dft", "known_error": "In our tests of r²SCAN on three strongly magnetic metals, the net moment's fall with pressure was within 12% of the measured one in two of them, but three times too small in YFe₂, and in 29 crystals whose d ln m/d ln V was 1 or more, another meta-GGA found no magnetic order in half, and typically differed by a factor of two in the rest."}, "notes": ["The values leave out spin–orbit coupling.", "The remaining notes are on the crystal's structure and ground state.", "Without a U, r²SCAN can turn an insulating oxide or halide with moments into a metal.", "r²SCAN can give a metal moments that are too large, or that the real one lacks, and can choose the wrong order."], "structure": {"cell": {"a": 5.228, "c": 11.429}, "sites": [["Ba", "2b", 0, 0, 0], ["Ga", "2c", "1/3", "2/3", 0.25], ["Te", "2d", "2/3", "1/3", 0.25], ["O", "12i", 0.0078, 0.3928, 0.6543]], "relaxed_in": "r²SCAN", "starting_structure": "a calculated one from the Alexandria database"}, "values": {"log_moment_slope_with_log_volume": 0.09, "hydrostatic_bulk_modulus_GPa": 84.3}, "ground_state": {"method": "r²SCAN", "program": "dft", "energy_above_hull_meV_per_atom": 118, "magnetic_order": "ferromagnetic", "kind_of_order_is_decided_in_this_method": false}, "notes_on_the_results": {"notes": ["With 2% less and more volume (steps of 0.02 in ln V), and the shape and atoms relaxed, in the same magnetic order, the pressure changes by +1.76 and −1.62 GPa, which is a bulk modulus of 84.3 GPa. Each 1% of volume changes a by 0.18% and c by 0.63%.", "The integral of the spin density's size, which is 0.13 μB per atom, changes by −0.18% when squeezed and by +0.18% when stretched, so d ln m/d ln V is 0.09. The net moment doesn't change."]}, "run_times": {"this_property": ["r²SCAN relaxation in a fixed cell, 5 runs (18 atoms, 500 k-points, spin-polarised): from 28 s (1 step) to 55 s (4 steps) on 16 vCPUs (Intel Xeon), summing to 3.1 min."]}}